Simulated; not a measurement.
{"formula": "MgZnO2", "space_group": "P3m1", "property": "Bader charges", "method": {"name": "r²SCAN, with Bader's analysis of the density", "program": "our DFT code", "known_error": "In our tests on over 100 crystals, our DFT code's and VASP's mean charges of an element differed by 0.01 e in the median, and by about 0.3 e at most, in perchlorates, where our DFT code's match a calculation with all the electrons."}, "notes": ["Sites are numbered by element in the order of the structure's list, and are given only where an element's atoms differ by 0.05 e or more.", "A Bader charge is not an oxidation state: in a salt it's usually smaller, and in an alloy it also counts how the atoms share the space.", "Our own script averages the atoms' charges, and gives any maximum of the density on a bond between two like atoms of a non-metal or metalloid to those atoms.", "The remaining notes are on the crystal's structure and ground state.", "The gap of an oxide of Zn, Cd, In or tetravalent Sn in r²SCAN is often half the real one."], "caution": "The crystal's structure or ground state is in some doubt; see the notes after the results.", "values": {"mean_charges_e": {"Mg": 1.75, "Zn": 1.23, "O": -1.49}, "charges_of_unlike_sites_e": {"O1": -1.54, "O2": -1.44}, "mean_basin_volumes_Å3": {"Mg": 4.7, "Zn": 10.4, "O": 13.8}}, "structure": {"cell": {"a": 3.092, "c": 5.162}, "sites": [["Mg", "1a", 0, 0, 0], ["Zn", "1b", "1/3", "2/3", 0.4734], ["O", "1b", "1/3", "2/3", 0.834], ["O", "1c", "2/3", "1/3", 0.2823]], "relaxed_in": "r²SCAN", "starting_structure": "a calculated one from the Alexandria database"}, "ground_state": {"method": "r²SCAN", "program": "our DFT code", "energy_above_hull_meV_per_atom": 89, "magnetic_order": "none"}, "notes_on_the_results": {"notes": ["The remaining notes are on the crystal's structure and ground state.", "Another structure of this formula, one from the Materials Project in space group R-3m, lies 39 meV per atom below the crystal."]}, "run_times": {"this_property": ["Our DFT code, r²SCAN single point with Bader charges (4 atoms, 1,029 k-points): 3 s on 4 vCPUs (AMD EPYC)."]}}